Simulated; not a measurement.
{"material": "amorphous Hf₆₀Sr₃₅Sc₅ oxide", "nominal_atomic_percent": {"Hf": 22.86, "O": 61.9, "Sc": 1.9, "Sr": 13.33}, "how_its_cells_were_made": "The learned potential PET-MAD-S 1.6 cooled 6 melts of about 101 atoms (starting temperature 4300 to 4500 K) at 94 to 99 K/ps, with its pressure corrected to DFT's, to 45% of their starting temperature, and then to 300 K in a few ps. VASP, in r²SCAN+rVV10 without spin, then relaxed each glass's atoms and volume at 0 K. Springs kept the hot anions from pairing. So fast a quench leaves more disorder than a real glass has, and the composition may really crystallise or unmix.", "cell": "Number 4 of 6. One cell's values scatter about the glass's.", "atoms_in_the_cell": {"Hf": 23, "O": 63, "Sc": 2, "Sr": 14}, "structure": {"method": "A learned potential's quench, last relaxed in r²SCAN+rVV10 by our DFT code.", "cubic_cell_side_angstrom": 11.414, "positions_angstrom": {"Hf": [[6.32, 7.74, 4.11], [5.53, 5.44, 7.06], [4.59, 0.81, 10.15], [10.08, 6.57, 8.89], [6.41, 0.22, 7.61], [3.16, 8.46, 3.34], [8.8, 1.09, 1.98], [7.86, 11.18, 4.65], [0.83, 8.94, 8.55], [9.07, 9.09, 10.78], [3.23, 8.62, 0.04], [10.79, 2.15, 4.77], [4.97, 4.82, 3.37], [10.21, 0.03, 7.72], [9.3, 8.59, 3.06], [0.38, 11.07, 2.84], [8.3, 0.81, 10.22], [0.87, 9.58, 5.35], [8.4, 5.57, 5.35], [9.19, 3.94, 0.51], [6.27, 3.75, 9.43], [2.9, 0.09, 1.02], [2.62, 3.76, 5.17]], "O": [[8.13, 3.07, 2.13], [10.57, 4.84, 1.52], [6.89, 5.56, 3.8], [4.85, 9.12, 4.38], [7.34, 2.19, 8.69], [2.04, 5.12, 0.01], [6.64, 5.63, 8.83], [4.7, 0.96, 1.09], [8.53, 7.72, 9.2], [0.22, 0.12, 4.86], [6.19, 9.72, 7.52], [0.42, 10.92, 8.86], [6.97, 0.4, 2.98], [2.56, 1.03, 10.65], [11.27, 9.07, 3.61], [2.03, 1.08, 2.44], [10.92, 1.74, 6.74], [5.15, 4.74, 1.33], [9.72, 2.12, 0.17], [6.78, 6.98, 5.99], [9.4, 10.65, 2.97], [7.31, 4.22, 11.17], [1.8, 4.5, 6.75], [0.48, 7.0, 7.93], [6.2, 0.63, 5.59], [2.01, 9.85, 7.05], [4.14, 10.27, 10.75], [9.47, 6.98, 4.34], [4.5, 4.71, 5.37], [7.85, 9.19, 4.67], [3.8, 9.75, 1.81], [9.59, 3.91, 5.19], [2.93, 4.71, 3.09], [4.49, 0.71, 8.15], [2.21, 10.25, 3.89], [4.66, 4.04, 8.24], [10.88, 8.23, 10.02], [10.86, 1.46, 2.54], [7.22, 4.3, 6.49], [2.34, 7.56, 1.62], [9.67, 8.14, 1.14], [7.22, 8.72, 11.2], [4.51, 7.18, 11.31], [7.29, 8.19, 2.47], [0.78, 3.51, 4.3], [9.96, 4.99, 10.05], [8.42, 11.33, 6.69], [1.12, 10.4, 1.01], [10.79, 9.48, 6.85], [9.22, 10.98, 0.27], [3.02, 1.93, 5.51], [6.46, 0.0, 9.75], [2.02, 7.86, 4.96], [9.49, 6.02, 7.05], [7.29, 1.24, 0.5], [5.28, 2.86, 3.16], [2.25, 8.27, 9.78], [4.66, 6.93, 3.05], [9.9, 1.47, 9.11], [5.11, 2.69, 10.65], [8.98, 1.4, 4.3], [8.95, 10.48, 9.14], [4.33, 6.88, 7.72]], "Sc": [[3.4, 5.77, 1.14], [5.99, 2.72, 1.18]], "Sr": [[8.39, 8.69, 6.97], [7.15, 2.83, 4.59], [9.35, 3.44, 7.77], [6.22, 10.34, 1.17], [2.15, 1.01, 7.5], [4.3, 0.64, 3.92], [2.59, 5.57, 8.84], [0.19, 6.77, 0.61], [4.1, 8.9, 6.65], [0.1, 0.68, 10.86], [1.12, 3.41, 1.9], [6.0, 7.98, 9.31], [0.25, 6.02, 5.58], [6.79, 6.51, 0.82]]}}, "density": {"method": "The volume that VASP's r²SCAN+rVV10 gave after the learned potential's quench.", "known_error": "It was 4% from the measured density (root mean square) in 45 oxide glasses and dense films.", "g_per_cm3": 7.18}, "thermal_conductivity": {"method": "Calculated by the harmonic theory of Allen and Feldman, in r²SCAN+rVV10 without spin, by our plane-wave PAW DFT code. That relaxed the cell's atoms again at its volume, to 0.003 eV/Å, and found its force constants by perturbation theory, at 500 eV and Γ. They were interpolated to 4×4×4 wavevectors, with the long-ranged forces of the Born charges. A mode's diffusivity sums its couplings to the others by the heat flux, and we gave that sum's delta function a Gaussian's standard deviation of 0.94 meV, which is four spacings of the lower half of the modes. The modes have Bose–Einstein statistics, and the structure is frozen at every temperature. Anharmonicity, the long free paths of sound waves, any electrons' heat and a film's interfaces are left out.", "known_error": "It usually reads low, and it failed its check on films. For about 55 bulk oxide glasses at room temperature, it gave a median 0.8 of the measured value, and 0.65 to 1.1 for eight in ten. About a quarter of those were measured as diffusivities, which we multiplied by our own heat capacities. For 19 oxide and nitride films the median was 0.8 too, but that range was 0.5 to 1.6, and it predicted the changes between one laboratory's films no better than assuming none. In–Zn and In–Ga–Zn oxides read 0.45 to 0.75, and no oxide of Hf or Zr could be checked. Other temperatures are nearly unchecked, and the cold values can be much lower still, as Si₃N₄'s was at 100 K.", "at_300_k_w_per_m_k": 0.677, "along_x_y_and_z_at_300_k_w_per_m_k": [0.659, 0.64, 0.733], "by_temperature_w_per_m_k": {"100 K": 0.368, "150 K": 0.489, "200 K": 0.576, "250 K": 0.636, "300 K": 0.677, "400 K": 0.727, "500 K": 0.754, "600 K": 0.77}}, "dielectric_response": {"method": "Perturbation theory in r²SCAN+rVV10 by our DFT code, on a shifted 2×2×2 mesh, with the ions' part from the harmonic modes at Γ. One soft mode can dominate that part in a cell.", "known_error": "These weren't themselves checked against measurements. In 356 oxide cells both constants were a median 2% above those of a method in VASP, whose static constant erred by about 25% against measured oxides. That one was 1.6 to 1.8 times too high for five of nine films with much La or Zr, and only 0.4 to 0.6 of the four highest measured constants, those of Nb₂O₅, SrTa₂O₆, LaLuO₃ and a bismuth borate.", "electronic_dielectric_constant": 3.76, "static_dielectric_constant": 16.8, "mean_born_charges_e": {"Hf": 4.61, "O": -2.36, "Sc": 3.56, "Sr": 2.54}}, "run_times": ["r²SCAN+rVV10 relaxation, perturbation theory with a field and Allen–Feldman sums in our DFT code (102 atoms): 924 s on 16 vCPUs (AMD EPYC)."]}